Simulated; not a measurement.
{"formula": "C30H22N4O8", "space_group": "P-1", "property": "band gap under pressure", "method": {"name": "r²SCAN+rVV10, from cells of slightly less and more volume with the shape and atoms relaxed, at 0 K", "program": "dft", "known_error": "In our tests of r²SCAN on nine mostly stiff crystals without moments, the gap's dE/d ln V was on average 1.0 eV from the measured one and its dE/dP 7 meV per GPa, though a soft crystal's error per GPa can be many times that."}, "notes": ["Its molecules, chains or layers are only weakly bound to one another, so the modulus, and any slope per GPa, is rough.", "The remaining notes are on the crystal's structure and ground state.", "In a crystal of molecules, the gap in r²SCAN+rVV10 was typically 35 to 45% narrower than by G₀W₀ in our tests."], "structure": {"cell": {"a": 7.255, "b": 9.315, "c": 9.998, "alpha": 66.59, "beta": 73.66, "gamma": 78.54}, "sites": [["C", "2i", 0.0875, 0.0787, 0.351], ["C", "2i", 0.11, 0.9404, 0.6087], ["C", "2i", 0.1343, 0.7828, 0.2138], ["C", "2i", 0.1537, 0.6933, 0.3577], ["C", "2i", 0.1744, 0.1763, 0.193], ["C", "2i", 0.1965, 0.0187, 0.4595], ["C", "2i", 0.2023, 0.5029, 0.6604], ["C", "2i", 0.226, 0.4097, 0.803], ["C", "2i", 0.2261, 0.8831, 0.7273], ["C", "2i", 0.2539, 0.5428, 0.3902], ["C", "2i", 0.277, 0.4459, 0.5439], ["C", "2i", 0.3043, 0.5823, 0.1308], ["C", "2i", 0.3291, 0.4875, 0.2723], ["C", "2i", 0.3736, 0.2942, 0.5792], ["C", "2i", 0.3902, 0.2085, 0.7256], ["H", "2i", 0.0573, 0.8994, 0.1826], ["H", "2i", 0.0895, 0.7433, 0.4431], ["H", "2i", 0.1238, 0.6177, 0.6454], ["H", "2i", 0.1673, 0.4504, 0.8955], ["H", "2i", 0.1918, 0.7992, 0.9904], ["H", "2i", 0.3236, 0.1685, 0.0029], ["H", "2i", 0.3485, 0.0363, 0.4286], ["H", "2i", 0.3542, 0.545, 0.0361], ["H", "2i", 0.4073, 0.3723, 0.2877], ["H", "2i", 0.4392, 0.242, 0.4951], ["H", "2i", 0.4637, 0.0905, 0.7565], ["O", "2i", 0.1259, 0.3174, 0.1439], ["O", "2i", 0.1331, 0.8964, 0.8511], ["O", "2i", 0.303, 0.0993, 0.1175], ["O", "2i", 0.3979, 0.831, 0.6976], ["N", "2i", 0.2111, 0.7262, 0.104], ["N", "2i", 0.3187, 0.2649, 0.8358]], "relaxed_in": "r²SCAN+rVV10", "starting_structure": "a measured one from the Crystallography Open Database"}, "values": {"gap_slope_with_pressure_meV_per_GPa": 85.7, "gap_slope_with_log_volume_eV": -1.42, "least_direct_gap_slope_with_log_volume_eV": -1.59, "hydrostatic_bulk_modulus_GPa": 16.6}, "ground_state": {"method": "r²SCAN+rVV10", "program": "dft", "energy_above_hull_meV_per_atom": 215, "band_gap_eV": 2.46, "magnetic_order": "none"}, "notes_on_the_results": {"notes": ["With 2% less and more volume (steps of 0.02 in ln V), and the shape and atoms relaxed, the pressure changes by +0.36 and −0.31 GPa, which is a bulk modulus of 16.6 GPa. Each 1% of volume changes a by 0.52%, b by 0.48% and c by 0.24%, and the angles too.", "The r²SCAN+rVV10 gap changes by +29 meV when squeezed and by −28 meV when stretched, so dE/d ln V is −1.42 eV and dE/dP is 85.7 meV per GPa.", "The least direct gap changes by +32 meV when squeezed and by −31 meV when stretched, so its dE/d ln V is −1.59 eV and its dE/dP is 96.0 meV per GPa."]}, "run_times": {"this_property": ["r²SCAN+rVV10 relaxation in a fixed cell, 11 runs (64 atoms, 72 k-points): from 51 s (1 step) to 3.3 min (11 steps) on 16 vCPUs (Intel Xeon), summing to 22 min.", "r²SCAN+rVV10 single point with band energies, 3 runs (64 atoms, 24 k-points, bands at 66 k-points): 26 to 28 s each on 16 vCPUs (Intel Xeon), summing to 80 s.", "Together these used 6.2 vCPU-hours."]}}